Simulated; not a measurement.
{"formula": "NbS2Cl2", "space_group": "C2/m", "property": "relaxed structure and ground state", "method": {"name": "PBE", "program": "VASP 6.6.1", "in_general": "The crystal is relaxed with density functional theory in VASP, a plane-wave PAW code, using PBE, a GGA functional, with spin. DFT starts from a learned potential's guess (PET-MAD or PET-OMat) where that lies near the starting structure, and from the starting structure too where the guess goes far. A few collinear magnetic orders are tried wherever a moment survives, and the relaxation keeps the starting symmetry unless such an order lowers it. All this is at 0 K, for perfectly ordered crystals, without zero-point energy, spin–orbit coupling, a Hubbard U or long-range dispersion forces. VASP gives the energies, forces and stresses, and our own optimiser moves the atoms and the cell, with the stress corrected for the finite cutoff."}, "caution": "Some of these results are doubtful; see the notes after them.", "structure": {"cell": {"a": 6.363, "b": 11.185, "c": 7.997, "beta": 111.44}, "sites": [["Nb", "4g", 0, 0.1294, 0], ["S", "4i", 0.1496, 0, 0.2732], ["S", "4i", 0.3404, 0, 0.1192], ["Cl", "8j", 0.2186, 0.2073, 0.8062]], "relaxed_in": "PBE", "starting_structure": "a measured one from the Crystallography Open Database", "before_relaxation": {"space_group": "C2/m", "cell": {"a": 6.278, "b": 11.091, "c": 6.693, "beta": 111.06}, "sites": [["Nb", "4g", 0, 0.1295, 0], ["S", "4i", 0.1468, 0, 0.3242], ["S", "4i", 0.3441, 0, 0.1477], ["Cl", "8j", 0.2214, 0.2077, 0.7653]]}}, "values": {"volume_Å3_per_atom": 26.49, "density_g_per_cm3": 2.86, "formation_energy_eV_per_atom": -1.064, "band_gap_eV": 1.57, "least_direct_gap_eV": 1.57, "magnetic_order": "none"}, "measured": ["Measured at an unlisted temperature: a = 6.278 Å, b = 11.091 Å, c = 6.693 Å and β = 111.06° (Rijnsdorp et al., Journal of Solid State Chemistry 30, 365, 1979; COD 1522781). The relaxed volume is 21.8% larger. In the measured cell, the relaxed fractional coordinates put every atom within 0.35 Å of its measured place."], "notes_on_the_results": {"notes": ["Relaxed NbS₂Cl₂: space group C2/m, 10 atoms in the primitive cell, 26.49 Å³ per atom, 2.86 g/cm³", "Neighbours: Nb has 4 S (2 at 2.49 and 2 at 2.50 Å), 4 Cl (2 at 2.58 and 2 at 2.63 Å) and 1 Nb at 2.90 Å. S1 has 1 S at 2.02 Å and 2 Nb at 2.50 Å. S2 has 1 S at 2.02 Å and 2 Nb at 2.49 Å. Cl has 2 Nb at 2.58 and 2.63 Å (106° apart).", "The strongest bonds, judged by their lengths, form layers, and the shortest contact between those is S–S at 4.61 Å.", "Formation energy: −1.064 eV per atom, from bcc Nb (space group Im-3m), orthorhombic S₈ (space group Fddd) and Cl₂ molecules.", "Magnetism: no moments survive from a start with parallel spins.", "Band gap (PBE): 1.57 eV, direct, at the zone-boundary point k = (0, 1, 0.5). Here k is in the reciprocal axes of the conventional cell."], "on_the_method": {"caveats": ["Its layers, chains or molecules are all but unbound in this functional, so its volume probably depends on where the relaxation stopped."]}}, "run_times": {"this_calculation": ["VASP, PBE single point (10 atoms, 3×3×3 k-mesh, spin-polarised, light settings): 40 s on 16 vCPUs (AMD EPYC).", "The learned potential PET-OMat, finite-difference Hessian to precondition DFT's relaxation, 3 runs (10 atoms): 7 to 12 s each on 4 vCPUs, summing to 27 s.", "VASP, PBE relaxation, 3 runs (10 atoms): from 52 s (3×3×3 k-mesh, 3 steps) to 2.4 min (3×3×3 k-mesh, 10 steps) on 16 vCPUs, summing to 5.1 min.", "VASP, PBE single point with band energies (10 atoms, 40 k-points, bands at 149 k-points): 2.1 min on 16 vCPUs (AMD EPYC).", "Together these used 2.1 vCPU-hours."]}}